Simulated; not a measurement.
{"formula": "Ag2Ga2TeSe3", "space_group": "C2", "property": "orbital make-up of the electronic states", "method": {"name": "r²SCAN+rVV10, with Löwdin's projections of the states", "program": "our DFT code", "known_error": "In our tests on 61 crystals, our DFT code and VASP agreed within 0.05 eV on a centre and 1 point on a share nine times in ten, but another choice of orbitals often changes a share by 10 to 60% of itself, and typically moves a centre by 0.1 eV, or by 0.3 for an early metal's d and 0.7 for a metal's p."}, "notes": ["Our DFT code projects the states on free atoms' orbitals, made orthogonal by Löwdin's method, and our own script averages over energy, so counts and shares are approximate.", "A shell's centre is the mean energy of the middle 80% of its filled states, over all its element's atoms, and its marks are the means around their 10% and 90% points. Its count includes its share of the bonds, so a formally empty shell has one too.", "Energies are from the valence-band top, and states are counted down to −12 eV, or −17 for Ga 4s, Ga 4p, Te 5s, Te 5p and Se 4p. A shell may have gaps between its marks, so its centre is a mean and needn't be a level. Weight in a distant band can pull a mark far out, and the centre too.", "The shares of the highest filled and the lowest empty state are means over any states that are degenerate with them. Those within 0.3 eV can differ, since a flatter band nearby can outweigh that state.", "These states are calculated without spin–orbit coupling, which would split Se 4p and Te 5p.", "The remaining notes are on the crystal's structure and ground state.", "r²SCAN+rVV10 puts Cu's and Ag's filled d levels too high, so such a compound's gap is typically 0.6 to 1.1 eV too narrow, and can close."], "caution": "Some of these results are doubtful; see the notes after them.", "values": {"filled_shells": {"Ag 4d": {"electrons_per_atom": 9.9, "centre_eV": -3.47, "lower_mark_eV": -4.4, "upper_mark_eV": -1.7}, "Ga 4s": {"electrons_per_atom": 1.1, "centre_eV": -7.49, "lower_mark_eV": -13.6, "upper_mark_eV": -4.1}, "Ga 4p": {"electrons_per_atom": 1.8, "centre_eV": null, "lower_mark_eV": null, "upper_mark_eV": -1.8}, "Te 5s": {"electrons_per_atom": 1.7, "centre_eV": -11.19, "lower_mark_eV": -11.6, "upper_mark_eV": -6.9}, "Te 5p": {"electrons_per_atom": 4.4, "centre_eV": -2.54, "lower_mark_eV": -5.4, "upper_mark_eV": -0.5}, "Se 4p": {"electrons_per_atom": 4.6, "centre_eV": -3.1, "lower_mark_eV": -5.8, "upper_mark_eV": -0.8}}, "shares_within_0.3_eV_of_the_valence_band_top_percent": {"Se 4p": 50, "Te 5p": 24, "Ag 4d": 21, "Ga 4p": 2, "the rest": 3}, "shares_within_0.3_eV_of_the_conduction_band_bottom_percent": {"Ga 4s": 26, "Se 4p": 13, "Te 5s": 5, "Te 5p": 5, "Ga 4p": 2, "Ag 4d": 1, "the rest": 48}, "shares_of_the_highest_filled_state_percent": {"Se 4p": 56, "Te 5p": 21, "Ag 4d": 20, "the rest": 2}, "shares_of_the_lowest_empty_state_percent": {"Ga 4s": 28, "Se 4p": 6, "Te 5s": 6, "Te 5p": 3, "Ga 4p": 1, "the rest": 55}}, "structure": {"cell": {"a": 12.649, "b": 6.008, "c": 6.144, "beta": 117.79}, "sites": [["Ag", "4c", 0.1342, 0, 0.8717], ["Ga", "4c", 0.1276, 0.4778, 0.3861], ["Te", "2a", 0, 0.7183, 0], ["Se", "2b", 0, 0.2603, 0.5], ["Se", "4c", 0.2498, 0.2314, 0.2845]], "relaxed_in": "r²SCAN+rVV10", "starting_structure": "a calculated one from the Materials Project"}, "ground_state": {"method": "r²SCAN+rVV10", "program": "our DFT code", "energy_above_hull_meV_per_atom": 11, "magnetic_order": "none"}, "notes_on_the_results": {"notes": ["Part of Ga 4p lies far down, among the s bands, which pull its lower mark down to −13.2 eV, and can pull its centre too, which comes out at −5.64 eV, so neither is given as a value.", "At the conduction-band bottom the band is so light that few k-points lie near it, so the shares within 0.3 eV of it may be off by 10 points.", "The rest of the states lies in shells that aren't named, such as most elements' outer s, or in no orbital, as between the atoms. At the conduction-band bottom it is so large that the named shells are a poor description. Most metals' empty p shells aren't projected on, so their neighbours' counts and shares take in part of that weight."]}, "run_times": {"this_property": ["Our DFT code, r²SCAN+rVV10 single point with density of states (8 atoms, 6×6×6 k-mesh, 1,210-point k-mesh for the density of states): 34 s on 16 vCPUs (AMD EPYC)."]}}